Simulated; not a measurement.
{"formula": "La2MgAg4Ga3", "space_group": "P-4m2", "property": "orbital make-up of the electronic states", "method": {"name": "r²SCAN, with Löwdin's projections of the states", "program": "our DFT code", "known_error": "In our tests on 61 crystals, our DFT code and VASP agreed within 0.05 eV on a centre and 1 point on a share nine times in ten, but another choice of orbitals often changes a share by 10 to 60% of itself, and typically moves a centre by 0.1 eV, or by 0.3 for an early metal's d and 0.7 for a metal's p."}, "notes": ["Our DFT code projects the states on free atoms' orbitals, made orthogonal by Löwdin's method, and our own script averages over energy, so counts and shares are approximate.", "A shell's centre is the mean energy of the middle 80% of its filled states, over all its element's atoms, and its marks are the means around their 10% and 90% points. Its count includes its share of the bonds, so a formally empty shell has one too.", "Energies are from the Fermi level, and states are counted down to −12 eV, or −17 for La 5d, Ga 4s and Ga 4p. A shell may have gaps between its marks, so its centre is a mean and needn't be a level. Weight in a distant band can pull a mark far out, and the centre too.", "Densities of states are of both spins, and are converged to about 5%, except beside narrow peaks and in dips. Those at the Fermi level are averaged over about 0.1 eV, so beside a steep edge they take in its tail.", "The rest of the states lies in shells that aren't named, such as most elements' outer s, or in no orbital, as between the atoms. Most metals' empty p shells aren't projected on, so their neighbours' counts and shares take in part of that weight.", "The d shell of La is wide enough to take in part of the neighbours' states, so its weight in the filled states and at the Fermi level can be too high.", "The f shell of La is empty in the free atom, so its count is mixed in from other states, and its weight in the filled states and at the Fermi level depends much on the projection."], "structure": {"cell": {"a": 4.445, "c": 10.999}, "sites": [["La", "2g", 0, 0.5, 0.2616], ["Mg", "1a", 0, 0, 0], ["Ag", "1c", 0.5, 0.5, 0.5], ["Ag", "1d", 0, 0, 0.5], ["Ag", "2g", 0, 0.5, 0.863], ["Ga", "1b", 0.5, 0.5, 0], ["Ga", "2g", 0, 0.5, 0.6315]], "relaxed_in": "r²SCAN", "starting_structure": "a calculated one from the Alexandria database"}, "values": {"filled_shells": {"La 5d": {"electrons_per_atom": 2.1, "centre_eV": -1.93, "lower_mark_eV": -6.2, "upper_mark_eV": -0.2}, "La 4f": {"electrons_per_atom": 0.1, "centre_eV": -1.48, "lower_mark_eV": -5.3, "upper_mark_eV": -0.1}, "Ag 4d": {"electrons_per_atom": 9.7, "centre_eV": -5.22, "lower_mark_eV": -5.9, "upper_mark_eV": -4.4}, "Ga 4s": {"electrons_per_atom": 1.4, "centre_eV": -6.31, "lower_mark_eV": -7.9, "upper_mark_eV": -2.0}, "Ga 4p": {"electrons_per_atom": 2.6, "centre_eV": -2.11, "lower_mark_eV": -5.5, "upper_mark_eV": -0.3}}, "states_at_the_fermi_level_per_eV_per_atom": 0.69, "mean_states_per_eV_per_atom_in_ranges_from_the_fermi_level": {"−1.5 to 0 eV": 0.55, "−0.3 to 0 eV": 0.74, "0 to 0.3 eV": 0.63, "0 to 1.5 eV": 0.43}, "shares_at_the_fermi_level_percent": {"La 5d": 38, "Ga 4p": 37, "Ag 4d": 5, "La 4f": 3, "Ga 4s": 1, "the rest": 15}, "states_at_the_fermi_level_per_eV_per_atom_of_its_element": {"La 5d": 1.31, "La 4f": 0.11, "Ag 4d": 0.087, "Ga 4s": 0.032, "Ga 4p": 0.85}}, "ground_state": {"method": "r²SCAN", "program": "our DFT code", "energy_above_hull_meV_per_atom": 93, "magnetic_order": "none"}, "notes_on_the_results": {"notes": ["Within 1.5 eV of the Fermi level the density of states, per eV and atom and averaged over about 0.1 eV, is highest (0.80) at −0.15 eV. It stays above half of that from −1.33 to +0.47 eV. Within 1.5 eV of the Fermi level it is lowest (0.28) at +1.30 eV."]}, "run_times": {"this_property": ["Our DFT code, r²SCAN single point with density of states (10 atoms, 256 k-points, 1,350-point k-mesh for the density of states): 33 s on 16 vCPUs (AMD EPYC)."]}}